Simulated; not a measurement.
{"formula": "Ba2AgAs", "space_group": "R-3m", "property": "relaxed structure and formation energy", "method": {"name": "r²SCAN+rVV10", "program": "dft"}, "notes": ["A learned potential took the relaxation's first steps, and DFT finished it. No distortion of lower symmetry was looked for, except any that an order of spins or orbitals brings, so the crystal may be unstable against one.", "The hull is built from a list of measured and predicted phases of these elements, in the same method. Most of those were relaxed by a learned potential and then loosely by DFT, which in a few left the potential's cell as it was.", "In our tests the cohesive energies of 22 transition metals missed by 0.4 eV per atom on average, and a compound carries its elements' errors in proportion.", "The formation energy is relative to bcc Ba, fcc Ag and grey As."], "caution": "Some of these results are doubtful; see the notes after them.", "structure": {"cell": {"a": 4.793, "c": 23.516}, "sites": [["Ba", "6c", 0, 0, 0.2391], ["Ag", "3a", 0, 0, 0], ["As", "3b", 0, 0, 0.5]], "relaxed_in": "r²SCAN+rVV10", "before_relaxation": {"source": "a calculated one from the Alexandria database", "space_group": "R-3m", "cell": {"a": 4.832, "c": 24.424}, "sites": [["Ba", "6c", 0, 0, 0.2375], ["Ag", "3a", 0, 0, 0], ["As", "3b", 0, 0, 0.5]]}}, "values": {"formation_energy_eV_per_atom": -0.799, "energy_above_hull_meV_per_atom": 148, "cohesive_energy_eV_per_atom": 3.47, "band_gap_eV": 0.81, "gap_is_direct": false, "least_direct_gap_eV": 0.89, "density_g_per_cm3": 4.87, "volume_Å3_per_atom": 39.0, "magnetic_order": "none", "dimensions_of_bonding": 3, "is_polar": false, "nearest_neighbours_Å": {"Ba–As": 3.25, "Ba–Ag": 3.55}, "neighbours": {"Ba": "3 As at 3.25 Å and 3 Ag at 3.55 Å", "Ag": "6 Ba at 3.55 Å [octahedron, angles 85 to 95°]", "As": "6 Ba at 3.25 Å [AsBa₆ octahedron, angles 85 to 95°]"}, "lowest_mixture_of_other_formulas": [{"formula": "Ba8AgAs5", "space_group": "I-4", "share_of_atoms": 0.7, "formation_energy_eV_per_atom": -1.242, "structure_is_by_analogy": true}, {"formula": "BaAg2", "space_group": "Imma", "share_of_atoms": 0.3, "formation_energy_eV_per_atom": -0.259, "structure_is_from": "the Materials Project"}], "energy_above_that_mixture_meV_per_atom": 148}, "notes_on_the_results": {"notes": ["Through its 3 As, Ba shares edges with 3 Ba, and corners with 9 Ba (Ba–As–Ba 95 to 180°). That count leaves out Ag.", "Another structure of this formula, one built by analogy with a form of Ba₂AuAs, in space group Fm-3m, lies 70 meV per atom below the crystal. That structure has a formation energy of −0.869 eV per atom and 31.7 Å³ per atom, and is listed with 4 atoms in its primitive cell. On its own mesh of k-points, that structure's gap is 0.6 eV in r²SCAN+rVV10 (a full calculation, which looks between those k-points, may find it up to 1 eV narrower, or closed).", "No moments survive from a start with parallel spins.", "The band gap is indirect, from a point near k = (0.22, 0.22, 1.5) to the zone-boundary point k = (0.5, 0, 0.5). The least direct gap lies at the zone-boundary point k = (0.5, 0, 0.5). Here k is in the reciprocal axes of the conventional cell.", "At its size, the gap in r²SCAN+rVV10 is typically 20 to 40% too narrow, by our tests, and can be under half the real one."], "on_the_method": {"known_error": "On compounds with a large volume per atom in our tests, it missed measured formation enthalpies by 0.06 eV per atom and volumes by 1.7% on average. Its competing phases and elements may have used any of our builds. Put on one zero, their energies agreed within 0.13 meV per atom in nine of ten, but about one magnetic run in fifty ended in another state."}}, "run_times": {"relaxation_and_ground_state": ["The learned potential PET-MAD, first guess at the structure, which DFT may not use (4 atoms): 13 s on 4 vCPUs (AMD EPYC).", "r²SCAN+rVV10 single point (4 atoms, 64 k-points, spin-polarised): 9 s on 4 vCPUs (AMD EPYC).", "r²SCAN+rVV10 relaxation, 2 runs (4 atoms): 13 s (64 k-points, 6 steps) and 15 s (256 k-points, 4 steps) on 4 vCPUs (AMD EPYC).", "r²SCAN+rVV10 single point with band energies, 3 runs (4 atoms, 196 k-points): from 9 s (bands at 13 k-points) to 15 s (bands at 98 k-points) on 4 vCPUs (AMD EPYC), summing to 33 s.", "Together these used 5.5 vCPU-minutes."]}}